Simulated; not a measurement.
{"formula": "Eu3Bi2S4F4", "space_group": "I4/mmm", "property": "a calculation that gave no result", "of": {"calculation": "the spins' linear response", "settings": {"transition": "Curie", "functional": "r2SCAN+U"}}, "method": {"name": "the spins' linear response, for the crystal as relaxed in r²SCAN+rVV10", "program": "dft"}, "notes": ["The remaining notes are on the crystal's structure and ground state.", "r²SCAN puts Eu's filled 4f levels too high, which narrows the gap of a compound of divalent Eu or closes it, and its volume can be 5% too small."], "caution": "The crystal's structure or ground state is in some doubt; see the notes after the results.", "structure": {"cell": {"a": 4.044, "c": 32.041}, "sites": [["Eu", "2a", 0, 0, 0], ["Eu", "4e", 0, 0, 0.4076], ["Bi", "4e", 0, 0, 0.1994], ["S", "4e", 0, 0, 0.1194], ["S", "4e", 0, 0, 0.3005], ["F", "8g", 0, 0.5, 0.0427]], "relaxed_in": "r²SCAN+rVV10", "starting_structure": "a calculated one from the Open Quantum Materials Database"}, "ground_state": {"method": "r²SCAN+rVV10", "program": "dft", "energy_above_hull_meV_per_atom": 16, "magnetic_order": "ferromagnetic", "kind_of_order_is_decided_in_this_method": false}, "notes_on_the_results": {"notes": ["The calculation in r²SCAN+U (U = 5.4 eV on Eu) gave no ordering temperature. The order doesn't hold on the finer mesh, since some of its spins turn over, so there are no values.", "The remaining notes are on the crystal's structure and ground state.", "The magnetic order is undecided, since the lowest states are too close to rank with confidence.", "r²SCAN+rVV10 can choose the wrong magnetic order in a metal."]}, "run_times": {"this_calculation": ["r²SCAN+U single point (13 atoms, 81 k-points, spin-polarised, light settings): 21 s on 4 vCPUs (AMD EPYC).", "r²SCAN+U single point with exchange couplings (13 atoms, 392 k-points, spin-polarised): 24 min on 16 vCPUs (AMD EPYC).", "Together these used 6.5 vCPU-hours."]}}